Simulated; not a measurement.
{"formula": "BaSrPt2Ga4", "space_group": "Amm2", "property": "electric field gradients and quadrupole couplings", "method": {"name": "r²SCAN", "program": "dft", "known_error": "These runs use's own PAW data, which differ from the ground state's."}, "notes": ["The gradients are for atoms at rest. Vzz is the tensor's principal value of largest size. A coupling is the size of eQVzz/h, for the isotope's tabulated quadrupole moment Q (Stone, IAEA, INDC(NDS)-0833, 2021). A site's number counts its element's sites in the structure's order.", "Spin–orbit coupling is left out, which can move the gradients at and beside Pt. In our tests it moved some heavy elements' by next to nothing, and Bi's in Bi₂Se₃ by over half."], "caution": "Some of these results are doubtful; see the notes after them.", "values": {"sites": {"Ba": {"Vzz_1e21_V_per_m2": -12.6, "asymmetry": 0.78, "isotope": "137Ba", "quadrupole_coupling_size_MHz": 71.7, "highest_NQR_line_MHz": 39.3}, "Sr": {"Vzz_1e21_V_per_m2": -7.38, "asymmetry": 0.96, "isotope": "87Sr", "quadrupole_coupling_size_MHz": 54.4, "highest_NQR_line_MHz": 8.36}, "Pt1": {"Vzz_1e21_V_per_m2": 21.2, "asymmetry": 0.04, "Vzz_axis": "along c"}, "Pt2": {"Vzz_1e21_V_per_m2": 17.7, "asymmetry": 0.44, "Vzz_axis": "along c"}, "Ga1": {"Vzz_1e21_V_per_m2": 6.59, "asymmetry": 0.09, "isotope": "69Ga", "quadrupole_coupling_size_MHz": 27.2, "highest_NQR_line_MHz": 13.6}, "Ga2": {"Vzz_1e21_V_per_m2": 7.94, "asymmetry": 0.21, "isotope": "69Ga", "quadrupole_coupling_size_MHz": 32.8, "highest_NQR_line_MHz": 16.5}}}, "structure": {"cell": {"a": 7.432, "b": 4.206, "c": 11.682}, "sites": [["Ba", "2a", 0, 0, 0], ["Sr", "2b", 0.5, 0, 0.0998], ["Pt", "2a", 0, 0, 0.2715], ["Pt", "2b", 0.5, 0, 0.8287], ["Ga", "4c", 0.1958, 0, 0.7239], ["Ga", "4c", 0.3119, 0, 0.3727]], "relaxed_in": "r²SCAN", "starting_structure": "a calculated one from the Open Quantum Materials Database"}, "ground_state": {"method": "r²SCAN", "program": "dft", "energy_above_hull_meV_per_atom": 32, "magnetic_order": "none"}, "notes_on_the_results": {"notes": ["By Löwdin's projections in the DFT code, Pt1's d orbitals hold 9.01 electrons, and dxy + dx²−y² − (dxz + dyz)/2 − dz² is −0.10, with z along the axis of Vzz; Pt2's d orbitals hold 9.00 electrons, and dxy + dx²−y² − (dxz + dyz)/2 − dz² is −0.11, with z along the axis of Vzz. These counts move charge from anions to cations, so they compare only between sites with like neighbours, and to about 0.03 electron. A positive imbalance makes Vzz more positive, but uneven p orbitals, which aren't counted, often outweigh it.", "The gradient at Pt1 and Pt2 is what is left of large parts that cancel.", "At Ba, Sr, Ga1 and Ga2, a coarser mesh of k-points may change the gradient by up to a quarter, or by 0.04 × 10²¹ V/m² where it is small.", "We haven't compared a gradient at Pt1 and Pt2 with measurement, so the known error doesn't cover it.", "Where the asymmetry is near 1, Vzz's sign and axis say little."]}, "run_times": {"this_property": ["r²SCAN single point with electric field gradients (8 atoms, 2,240 k-points): 1.9 min on 4 vCPUs (Intel Xeon).", "r²SCAN single point with electric field gradients on a coarser k-mesh as a check (8 atoms, 1,120 k-points): 72 s on 4 vCPUs (Intel Xeon).", "r²SCAN single point (8 atoms, 540 k-points): 51 s on 4 vCPUs (AMD EPYC).", "Together these used 16 vCPU-minutes."]}}